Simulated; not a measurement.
{"formula": "KY2AgS4", "space_group": "Cmcm", "property": "refractive index and optical absorption", "method": {"name": "r²SCAN by independent particles, moved to HSE06's gap, without excitons, local fields, phonons or spin–orbit coupling", "program": "dft", "known_error": "In our tests on 54 crystals with direct gaps over 1.2 eV, it missed the refractive index measured below the gap by 3% on average, while Abbe numbers were about a quarter too high, and absorption near the edge was often only half the measured."}, "notes": ["The onsets share the error of HSE06's gap. In our tests on 80 compounds of Cu or Ag, HSE06 missed the measured gap by 0.35 eV on average, and was usually too narrow.", "Coordinates of k are in the reciprocal axes of the conventional cell.", "The remaining notes are on the crystal's structure and ground state.", "r²SCAN puts Cu's and Ag's filled d levels too high, so such a compound's gap is typically 0.6 to 1.1 eV too narrow, and can close."], "structure": {"cell": {"a": 4.038, "b": 13.43, "c": 14.152}, "sites": [["K", "4c", 0, 0.1165, 0.25], ["Ag", "4c", 0, 0.8365, 0.25], ["Y", "8f", 0, 0.3678, 0.0651], ["S", "4a", 0, 0, 0], ["S", "4c", 0, 0.4443, 0.25], ["S", "8f", 0, 0.2648, 0.6024]], "relaxed_in": "r²SCAN", "starting_structure": "a calculated one, made by putting other elements into a structure from the Materials Project or the Crystallography Open Database and relaxing it with the learned potential PET-OMat"}, "values": {"refractive_index_at_long_wavelengths": 2.34, "electronic_permittivity": 5.46, "refractive_index_at_589_nm": 2.48, "refractive_index_at_589_nm_by_polarisation": {"along a": 2.49, "along b": 2.42, "along c": 2.52}, "birefringence_at_long_wavelengths": 0.081, "birefringence_at_589_nm": 0.099, "abbe_number": null, "onset_of_direct_absorption_at_1_per_μm_eV": 2.69, "onset_above_band_gap_eV": 0.45, "onset_of_direct_absorption_at_10_per_μm_eV": 3.92, "direct_absorption_at_589_nm_per_μm": 0, "efficiency_of_an_ideal_solar_cell_0.5_μm_thick_by_direct_absorption_percent": 6.8}, "ground_state": {"method": "r²SCAN", "program": "dft", "energy_above_hull_meV_per_atom": 26, "magnetic_order": "none"}, "notes_on_the_results": {"notes": ["Every transition is moved up by 0.60 eV, which makes the least direct gap 2.35 eV, as in HSE06. The band gap in HSE06 is 2.25 eV, and without phonons nothing is absorbed between the two.", "The transition across r²SCAN's least direct gap, at the zone-boundary point k = (0, 1, 0), is forbidden or nearly so: its Kane energy 2|p|²/m is under 0.01 eV. The first transition at that point whose mean Kane energy is 1 eV or more lies 1.20 eV higher.", "Direct absorption that is under 1 per μm, but can still matter in a thick piece, begins at the least direct gap of 2.35 eV.", "The polarisations' onsets lie close together: their spread, from where one reaches 1 per μm to where all do, is 0.05 eV.", "Up to 9 eV, the mean ε₂, smoothed by 0.1 eV, has peaks of 8.6 at 4.5 eV and 6.3 at 6.7 eV.", "The mean index rises by 0.1339 from 656 to 486 nm, for an Abbe number of 11.0, which doesn't count, since the crystal absorbs at or near those wavelengths.", "Sunlight (AM1.5G) offers 9.8 mA/cm² above the band gap of 2.25 eV, of which a film 500 nm thick on a mirror, with no reflection at its front, absorbs 3.8 by direct transitions. With only the radiative loss of a perfect absorber with that gap, a film's efficiency would be 6.8%."]}, "run_times": {"this_property": ["HSE06 single point with band energies (16 atoms, 24 k-points, bands at 2 k-points): 17 s on 16 vCPUs (AMD EPYC).", "r²SCAN single point with independent-particle optics (16 atoms, 48 k-points, 24-point k-mesh for the optics, 165 bands, k·p interpolation between the k-points): 2.3 min on 4 vCPUs (Intel Xeon).", "r²SCAN single point with independent-particle optics (16 atoms, 48 k-points, 1 k-point for the optics, 48 empty bands): 44 s on 4 vCPUs (Intel Xeon).", "Together these used 17 vCPU-minutes."]}}